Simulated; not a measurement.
{"formula": "Mg2RhIn2", "space_group": "Ibam", "property": "optical response and colour of a metal", "method": {"name": "r²SCAN", "program": "dft", "known_error": "In our tests on 21 metals, its reflectance near 633 nm missed the measured one by 4 percentage points in the median, but by 19 to 28 in copper, TiN and AuAl₂, and in an earlier test by 38 in VN."}, "notes": ["The spectrum is that of independent particles, without local fields or spin–orbit coupling. The free electrons' damping isn't calculated, but taken as 0.1 eV. The transitions between bands are smeared by 0.1 eV, and their lifetimes, which would smooth peaks and dips, are left out.", "A reflectance is a flat surface's at normal incidence, and the colour is that of its mirror reflection in daylight. They and ε are means over polarisations. The film is free-standing and has that mean ε, and the sunlight is AM1.5G. The sphere is far smaller than the wavelength, and a value for a range is a mean over photon energy.", "The lowest plasmon is taken as the first energy at which ε₁ rises through zero with an ε₂ under 2, or under 5 if that zero is sharp. The strongest peak of energy loss can lie far higher. Over 8 eV ε₁ often grazes zero, so the plasmon can be many eV wide, and another zero could have counted. Its energy hasn't been tested against measurement."], "values": {"unscreened_plasma_energy_of_free_electrons_eV": 5.01, "least_unscreened_plasma_energy_over_polarisations_eV": 3.82, "polarisation_of_plasmon_and_onset": "along a", "lowest_plasmon_eV": 12.13, "interband_onset_eV": null, "reflectance_percent": {"450 nm": 63, "550 nm": 68, "633 nm": 66, "650 nm": 67}, "permittivity_at_633_nm": {"ε1": -10, "ε2": 17}, "interband_ε2": {"0.5 eV": 88, "0.75 eV": 71, "1 eV": 53, "1.25 eV": 29, "1.5 eV": 21, "2 eV": 17, "3 eV": 8.9, "5 eV": 3.5}, "plasmonic_quality_−ε1/ε2_at_633_nm": 0.6, "colour_CIELAB": {"L*": 86, "a*": -3, "b*": 4, "C*": 4}, "sunlight_absorbed_by_an_opaque_piece_percent": 28, "daylight_through_a_10_nm_film_percent": 25, "width_of_hyperbolic_range_eV": 0.0, "absorption_of_a_small_sphere_in_water_um2_per_um3": {"400 to 700 nm": 18, "700 to 1350 nm": 3.5}, "mean_interband_ε2_from_800_to_2500_nm": 51}, "structure": {"cell": {"a": 6.17, "b": 12.065, "c": 5.782}, "sites": [["Mg", "8j", 0.1751, 0.1654, 0], ["Rh", "4a", 0, 0, 0.25], ["In", "8j", 0.1741, 0.4105, 0]], "relaxed_in": "r²SCAN", "starting_structure": "a calculated one from the Alexandria database"}, "ground_state": {"method": "r²SCAN", "program": "dft", "energy_above_hull_meV_per_atom": 95, "magnetic_order": "none"}, "notes_on_the_results": {"notes": ["The free electrons' plasma energy is 5.01 eV (6.3 along a, 3.8 along b and 4.5 along c). The plasmon is given for light polarised along a, where the crystal conducts best. With the transitions between bands, the lowest plasmon lies at 12.13 eV, where that polarisation's ε₁ rises through zero and ε₂, with the free electrons' part, is 0.66.", "For light polarised along a, the ε₂ of the transitions between bands is already over 1 at 0.3 eV, the lowest energy that is looked at, so no onset is given. A clear window, in which it stays under 1 just above the plasmon, is looked for only where the plasmon lies under 5 eV.", "At 633 nm, by axis, ε is −18 + 12i along a, −7.9 + 23i along b and −4.7 + 16i along c. Depending on the polarisation, it reflects 78% along a, 63% along b and 57% along c, a contrast of 22 points by the unrounded values.", "The absorption of a small sphere of it in water has no strong, clear peak between 0.5 and 5 eV, but rises to 154 μm² per μm³ by 5 eV. The sphere's plasmon needs ε₁ near −3.5 and a small ε₂.", "From 0.53 eV to 0.86 eV, ε₁ is negative for one polarisation and positive for another. But to count as hyperbolic it has to be larger in size than ε₂ in both, and no such range is 0.05 eV wide. Within that stretch it comes nearest at 0.64 eV, where ε is −125 + 100i along a, 16 + 73i along b and −48 + 94i along c."]}, "run_times": {"this_property": ["r²SCAN single point with independent-particle optics (10 atoms, 300 k-points, 150-point k-mesh for the optics, 137 bands, k·p interpolation between the k-points): 89 s on 4 vCPUs (AMD EPYC)."]}}